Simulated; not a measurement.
{"formula": "Ca7NbSi4O17F", "space_group": "Pc", "property": "point defect", "of": {"defect": "O vacancy", "site": ["O", "2a", 0.6418, 0.271, 0.1788]}, "method": {"name": "r²SCAN supercell at one k-point, searched from several starting structures in PBEsol, corrected for its size, and set against HSE06's band edges", "program": "VASP 6.6.1, with our DFT code for the band edges and the permittivity, our DFT code for the search for higher spins, and pydefect 0.10.1 for the correction", "known_error": "Seven anion vacancies' levels were 0.6 eV from measured ones on average; formation energies were 0.5 eV off for Schottky and Frenkel pairs, nearly all in halides, and a like calculation of neutral oxygen vacancies was 0.8 eV off."}, "notes": ["The remaining notes are on the crystal's structure and ground state.", "In a wide-gap oxide of Ti, V, Nb, Ta, Mo or W, the gap in r²SCAN is typically 0 to 15% below the measured edge of absorption, by our tests."], "caution": "Some of these results are doubtful; see the notes after them.", "structure": {"cell": {"a": 7.382, "b": 10.436, "c": 10.824, "beta": 109.7}, "sites": [["Ca", "2a", 0, 0.1197, 0], ["Ca", "2a", 0.1358, 0.3345, 0.7345], ["Ca", "2a", 0.2054, 0.1479, 0.3773], ["Ca", "2a", 0.3299, 0.3643, 0.152], ["Ca", "2a", 0.5132, 0.1294, 0.9783], ["Ca", "2a", 0.647, 0.3466, 0.7478], ["Ca", "2a", 0.7135, 0.1677, 0.3908], ["Nb", "2a", 0.8258, 0.3603, 0.1271], ["Si", "2a", 0.0321, 0.4321, 0.4495], ["Si", "2a", 0.3347, 0.0535, 0.6924], ["Si", "2a", 0.4492, 0.4458, 0.4323], ["Si", "2a", 0.8959, 0.0581, 0.7018], ["O", "2a", 0.0158, 0.2805, 0.4687], ["O", "2a", 0.0565, 0.2629, 0.1862], ["O", "2a", 0.1131, 0.0306, 0.6942], ["O", "2a", 0.2602, 0.4733, 0.4776], ["O", "2a", 0.3155, 0.002, 0.5481], ["O", "2a", 0.3912, 0.2021, 0.727], ["O", "2a", 0.4181, 0.4694, 0.8011], ["O", "2a", 0.4561, 0.0348, 0.3138], ["O", "2a", 0.4541, 0.2974, 0.3941], ["O", "2a", 0.6244, 0.4877, 0.5627], ["O", "2a", 0.6418, 0.271, 0.1788], ["O", "2a", 0.7518, 0.2797, 0.9635], ["O", "2a", 0.7622, 0.0058, 0.5608], ["O", "2a", 0.8745, 0.2091, 0.7253], ["O", "2a", 0.9067, 0.4871, 0.3052], ["O", "2a", 0.9031, 0.0236, 0.3302], ["O", "2a", 1.0053, 0.4953, 0.0756], ["F", "2a", 0.233, 0.2528, 0.9564]], "relaxed_in": "r²SCAN", "starting_structure": "a measured one from the Crystallography Open Database"}, "values": {"host_band_gap_eV": 5.59, "stable_charges": [2, 1, 0], "further_charges_may_be_stable": true, "transition_levels": [{"charges": "+2/+1", "above_valence_band_eV": 3.34, "below_conduction_band_eV": 2.24}, {"charges": "+1/0", "above_valence_band_eV": 4.23, "below_conduction_band_eV": 1.36}], "formation_energy_with_fermi_level_at_valence_band_top_eV": {"+2": -5.25, "+1": -1.91, "0": 2.33}, "formation_energy_with_fermi_level_in_mid_gap_eV": 0.34, "growth_for_these_energies": {"favours_the_defect": "most", "chemical_potentials_from_elements_at_0_K_eV": {"O": -4.2}, "in_equilibrium_with": ["solid Ca₄Si₂O₇F₂ from the Materials Project", "solid Nb₅Si₃ from the Materials Project", "solid CaNb₂O₄ from the Materials Project", "solid Ca₂SiO₄ from the Materials Project"]}, "opposite_growth": {"chemical_potentials_from_elements_at_0_K_eV": {"O": -1.1}, "in_equilibrium_with": ["O₂ gas at 1000 K and 1 bar"], "adds_to_formation_energy_eV": 3.1}, "unpaired_electrons": {"+2": 0, "+1": 1, "0": null}, "capture_of_a_carrier": {"charge_before": 1, "captures": "hole", "zero_phonon_line_eV": 3.34, "relaxation_energy_eV": null, "mean_phonon_energy_meV": null, "huang_rhys_factor": null, "classical_barrier_to_nonradiative_capture_eV": null, "emission_peak_if_radiative_eV": null, "emission_width_at_300_K_eV": null}}, "ground_state": {"method": "r²SCAN", "program": "our DFT code", "energy_above_hull_meV_per_atom": 0, "magnetic_order": "none"}, "notes_on_the_results": {"notes": ["Charges from +2 to 0 were calculated, in a supercell of 120 atoms whose images lie 10.9 Å apart. There, at one mean-value k-point, away from Γ, VASP relaxed seven defect structures with PBEsol, and then, with r²SCAN, the best at each charge that the defect held. A relaxation stops, often at its first step in the second functional, once it is predicted to gain under 4 meV more in the first or 8 meV in the second, and that gain is counted. One that runs out of steps may have up to 50 meV left. The size correction (after Kumagai and Oba) uses a static permittivity of 9.5 to 13.3 by axis. Of three sites it is on the one that is lowest at a charge of +2, by 1.50 and 1.58 eV in PBEsol. Its other charges were started only there, and on another site its levels may differ. Of the 17 sites that O has, only three were calculated.", "Aligned by the mean electrostatic potential, HSE06's valence-band top lies 0.78 eV below r²SCAN's, and its conduction-band bottom 0.45 eV above r²SCAN's, whose gap is 4.36 eV with the supercell's settings. Unless it is said below, a deep level stays put while those edges move, so its depth changes by that edge's shift.", "At a charge of +2, its nearest Nb (at first 1.88 Å away) moves about 0.3 Å outwards. At a charge of +1, with one unpaired electron and 80% of the atoms' spin on one Nb, its nearest Nb (at first 1.88 Å away) moves about 0.25 Å outwards. At a charge of 0, with two unpaired electrons and 85% of the atoms' spin on one Nb, its nearest Nb (at first 1.88 Å away) moves about 0.15 Å outwards.", "Where a closed shell's last filled and first empty orbitals lay close in energy and were at least partly localised, our DFT code relaxed it in r²SCAN both without spin and as a triplet. For the charge of 0, where they lay 0.83 eV apart, the triplet was then relaxed in VASP too, and there it lies 0.10 eV lower than the closed shell, and so takes its place. So the spin at 0 is unsure in r²SCAN. No state with opposed spins and no net moment was sought.", "At a charge of +1 the defect can capture a hole from the valence-band top, which frees 3.34 eV. The energy that the atoms then give to phonons is too sensitive to the small forces that were left on the initial structure, so it isn't given, and nor is what follows from it. Any error in HSE06's gap passes into these energies. The hole is taken from its band's edge, though by this method it first traps itself in this crystal, by 1.06 eV, which would lower the zero-phonon line by as much.", "No run was made at a negative charge, since the search stops where PBEsol shows no level of the defect's own for more electrons, so such a state isn't ruled out.", "F₂ and O₂ are taken as no richer than at 1000 K and 1 bar, and all else is at 0 K. With the Fermi level less than 2.62 eV above the valence-band top its energy is below zero, so it would form until it had pushed the Fermi level back.", "Each charge's spin was chosen at a k-point that splits degenerate levels, and in PBEsol unless another came close there or a triplet was run as above, so a higher one may be the true one. In such a compound of Nb, HSE06's gap may be too wide as well as too narrow, and the levels' depths err with it. The edges' error also passes into the formation energies of charged states, and of those with a shallow or localised carrier."]}, "run_times": {"this_property": ["Our DFT code, r²SCAN single point (60 atoms, 20 k-points): 20 s on 16 vCPUs (AMD EPYC).", "Our DFT code, HSE06 single point with band energies (60 atoms, 6 k-points, bands at 3 k-points): 11 min on 16 vCPUs (AMD EPYC).", "Our DFT code, r²SCAN single point with band energies (60 atoms, 36 k-points, bands at 4 k-points): 36 s on 16 vCPUs (AMD EPYC).", "Our DFT code, r²SCAN DFPT Γ-point phonons, permittivity and Born charges with their ground state (60 atoms, 20 k-points, further k-points of its own for the field's response): 9.6 min on 16 vCPUs (AMD EPYC).", "pydefect, finite-size charge corrections, 10 runs: 2 to 4 s each on 4 vCPUs (AMD EPYC), summing to 29 s.", "Our DFT code, r²SCAN relaxation of a supercell's atoms, to compare its spins, 2 runs (119 atoms, 1 k-point): 4.2 min (3 steps) and 22 min (spin-polarised, 6 steps) on 4 vCPUs (Intel Xeon).", "Its runs, timed or not, include those on the perfect crystal, and any on an element, but not those behind its hull of competing phases."]}}